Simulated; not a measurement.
{"formula": "HfFeRhSn", "space_group": "F-43m", "property": "magnetocrystalline anisotropy and orbital moments", "method": {"name": "r²SCAN with spin–orbit coupling, in the projected form, by second variation, summed by tetrahedra", "program": "dft", "known_error": "On 20 ferromagnetic metals in our tests, given their measured structures and orders, it had the measured easy direction for 16 and the anisotropy constant within a factor of two for 10, but another order can reverse its sign. r²SCAN has no unique form for spins that can tilt. On 60 random magnets with small cells, in the DFT code but with smearing, older PAW data and coarser k-meshes, the spin–orbit part in its multicollinear form, which we trust less, differed from the projected form's by a median of 21%, and had the other sign for 6. In the projected form, second variation came within 10% of self-consistent runs for 56 of the 58 of those that had both."}, "notes": ["With so heavy an element, second variation can be a third off a self-consistent result.", "The anisotropy is for 0 K, and includes the dipolar energy. We haven't tested the orbital moments against measurements.", "The remaining notes are on the crystal's structure and ground state.", "r²SCAN puts the magnetic metals Cr, Fe and Co too low in energy beside many of their compounds, so one that has been made can seem unstable, most of all where that element is among its competing phases.", "r²SCAN can give a metal moments that are too large, or that the real one lacks, and can choose the wrong order."], "caution": "The crystal's structure or ground state is in some doubt; see the notes after the results.", "values": {"anisotropy_constant_MJ_per_m3": -0.36, "anisotropy_energy_meV_per_magnetic_atom": -0.15, "easy_plane_at_right_angles_to": "c", "direction_is_clear_of_the_k_point_error": true, "orbital_moments_μB": {"spins along c": {"Fe": 0.053, "Rh": 0.023}, "spins along a": {"Fe": 0.049, "Rh": 0.006}}}, "structure": {"cell": {"a": 6.376}, "sites": [["Hf", "4a", 0, 0, 0], ["Fe", "4c", 0.25, 0.25, 0.25], ["Rh", "4d", 0.75, 0.75, 0.75], ["Sn", "4b", 0.5, 0.5, 0.5]], "relaxed_in": "r²SCAN", "starting_structure": "a calculated one from the Open Quantum Materials Database"}, "ground_state": {"method": "r²SCAN", "program": "dft", "energy_above_hull_meV_per_atom": 76, "magnetic_order": "antiferromagnetic"}, "notes_on_the_results": {"notes": ["In the calculated order, spins are opposed in 2/3 of the Fe–Fe pairs at 4.51 Å and in none at 6.38 Å. The real crystal's pattern can be another.", "Spin–orbit coupling is added to the collinear state by second variation. In r²SCAN the spin moments within atomic spheres are Fe ±2.10, Rh ±0.14 μB.", "The spins lie in the plane at right angles to c. Along c they cost 0.146 meV per magnetic atom more, so K = −0.360 MJ/m³, to within about 0.046 from the k-points and how they are summed. The order has less symmetry than the crystal, and this is for the domain whose spins are reversed by the shortest step along [011] and kept by that along [110].", "In meV per magnetic atom, the energy along a less that along c is made of −0.124 from spin–orbit coupling in second variation with smearing, −0.009 from removing the smearing and −0.013 from the dipolar fields between the atoms (without a sample's shape). Half the change in each element's spin–orbit energy is Hf −0.119, Fe −0.055, Rh +0.058, Sn +0.040. That splits what two elements cause together equally between them, and would add up to the first part if second order were exact. Here the shares add up to −0.076, which is far from it, so they are at best a rough guide to which element causes the anisotropy.", "Orbital moments are means over a site's atoms, projected on orthogonalised (Löwdin) atomic orbitals, in second variation, and positive where parallel to the atom's spin.", "The dipolar part is summed over the spin density of the run without spin–orbit coupling. It leaves out each atom's field on itself, taking an atom to be all the points that lie nearest to it. With touching spheres as the atoms, it would be −0.012 meV per magnetic atom, in place of −0.013.", "In its projected form, r²SCAN sees the spin density only along the direction that is being tested, so a tilt of the spins away from that direction has no exchange field.", "The finest k-mesh has 6,912 points. The directions' energies are summed on it by tetrahedra, which have no smearing but converge more slowly with the k-mesh. The density, the spin and orbital moments and the elements' shares have a Gaussian smearing of 0.1 eV. The PAW data and the cutoff, of 561 eV, are the defaults of the DFT code.", "The remaining notes are on the crystal's structure and ground state.", "In its magnetic order, a distortion strains the crystal by up to 0.2%, which is averaged out in the structure that is given."]}, "run_times": {"this_property": ["r²SCAN single point (8 atoms, 256 k-points, spin-polarised): 29 s on 4 vCPUs (Intel Xeon).", "NumPy and SciPy, dipolar sum over the spin density: 3 s on 4 vCPUs (Intel Xeon).", "r²SCAN single point with force-theorem magnetic anisotropy, continued from the converged state, 2 runs (8 atoms, 256 k-points, spin-polarised): 3.9 min (2,048-point k-mesh for the non-self-consistent bands) and 9.1 min (6,912-point k-mesh for the non-self-consistent bands) on 4 vCPUs (Intel Xeon).", "Together these used 54 vCPU-minutes."]}}